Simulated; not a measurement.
{"formula": "MgAg5Au4", "space_group": "P-1", "property": "Bader charges", "method": {"name": "r²SCAN, with Bader's analysis of the density", "program": "our DFT code", "known_error": "In our tests on over 100 crystals, our DFT code's and VASP's mean charges of an element differed by 0.01 e in the median, and by about 0.3 e at most, in perchlorates, where our DFT code's match a calculation with all the electrons."}, "notes": ["Sites are numbered by element in the order of the structure's list, and are given only where an element's atoms differ by 0.05 e or more.", "A Bader charge is not an oxidation state: in a salt it's usually smaller, and in an alloy it also counts how the atoms share the space.", "Our own script averages the atoms' charges, and gives any maximum of the density on a bond between two like atoms of a non-metal or metalloid to those atoms.", "Electrons between the atoms, as in an electride, count as an atom's unless the density has a maximum there.", "The values leave out spin–orbit coupling."], "values": {"mean_charges_e": {"Mg": 1.62, "Ag": 0.06, "Au": -0.47}, "charges_of_unlike_sites_e": {"Ag1": -0.06, "Ag2": 0.09, "Ag3": 0.08, "Au1": -0.42, "Au2": -0.53}, "mean_basin_volumes_Å3": {"Mg": 5.8, "Ag": 16.9, "Au": 20.8}}, "structure": {"cell": {"a": 5.007, "b": 5.858, "c": 6.473, "alpha": 76.89, "beta": 74.97, "gamma": 73.66}, "sites": [["Mg", "1a", 0, 0, 0], ["Ag", "1c", 0, 0.5, 0], ["Ag", "2i", 0.2, 0.7985, 0.5996], ["Ag", "2i", 0.403, 0.5969, 0.2004], ["Au", "2i", 0.1938, 0.2959, 0.604], ["Au", "2i", 0.4031, 0.0989, 0.1972]], "relaxed_in": "r²SCAN", "starting_structure": "a calculated one from the Alexandria database"}, "ground_state": {"method": "r²SCAN", "program": "our DFT code", "energy_above_hull_meV_per_atom": 25, "magnetic_order": "none"}, "run_times": {"this_property": ["Our DFT code, r²SCAN single point with Bader charges (10 atoms, 560 k-points): 36 s on 16 vCPUs (AMD EPYC)."]}}